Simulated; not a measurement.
{"formula": "CsHg2VBr8", "space_group": "P-1", "property": "effective masses", "method": {"name": "r²SCAN+rVV10 without spin–orbit coupling or phonons, as the bare bands' conductivity masses, averaged over each edge's carriers at 300 K", "program": "The DFT code and BoltzTraP2 26.3.1"}, "notes": ["A carrier's mass is the harmonic mean over directions.", "The distance to the next band is the least at one k-point, among the states within 0.1 eV of the edge.", "The moments are held in their order, which a real crystal may have lost at 300 K. Another order, even of nearly the same energy, can halve or double a heavy mass.", "Values are capped at 50 mₑ. A heavier mass is only rough, and the interpolation's noise can make it far too light.", "The remaining notes are on the crystal's structure and ground state.", "Without a U, the gap in r²SCAN+rVV10 of a compound with moments on an open d shell can be several times too narrow.", "r²SCAN+rVV10 can choose the wrong magnetic order, or give one to a crystal that really has none."], "caution": "Some of these results are doubtful; see the notes after them.", "structure": {"cell": {"a": 6.653, "b": 7.109, "c": 8.698, "alpha": 75.39, "beta": 81.51, "gamma": 86.65}, "sites": [["Cs", "1a", 0, 0, 0], ["Hg", "2i", 0.5039, 0.5326, 0.2278], ["V", "1g", 0, 0.5, 0.5], ["Br", "2i", 0.072, 0.5355, 0.773], ["Br", "2i", 0.1896, 0.8016, 0.3675], ["Br", "2i", 0.3271, 0.2872, 0.4767], ["Br", "2i", 0.5272, 0.7726, 0.9511]], "relaxed_in": "r²SCAN+rVV10", "starting_structure": "a calculated one from the Alexandria database"}, "values": {"electron_mass_mₑ": "over 50", "electron_masses_by_direction_mₑ": {"at 23° from [110]": "over 50", "at 24° from [1−10]": "over 50", "at 19° from c": "over 50"}, "electron_density_of_states_mass_mₑ": 14, "effective_density_of_conduction_states_at_300_K_per_cm3": 1.4e+21, "distance_to_the_next_conduction_band_of_its_spin_eV": 0.81, "hole_mass_mₑ": 7.4, "hole_masses_by_direction_mₑ": {"at 20° from [10−1]": 5.2, "at 20° from b": 6.2, "at 16° from [1−11]": 18}, "hole_density_of_states_mass_mₑ": 4.6, "effective_density_of_valence_states_at_300_K_per_cm3": 2.5e+20, "distance_to_the_next_valence_band_of_its_spin_eV": 0.1}, "ground_state": {"method": "r²SCAN+rVV10", "program": "dft", "energy_above_hull_meV_per_atom": 45, "magnetic_order": "antiferromagnetic"}, "notes_on_the_results": {"notes": ["Electrons: 120 mₑ at 23° from [110], 200 at 24° from [1−10] and 470 at 19° from c, with a harmonic mean of 190. Their density-of-states mass, with all bands and valleys, is 14.4 mₑ. At the edge's own wavevector, the next band of its spin lies 1.14 eV higher. Among the states within 0.1 eV of the edge, that vertical distance falls to about 0.81 eV.", "The gap of these bands, 0.92 eV, is well under HSE06's, 2.55, but HSE06 can overstate the gaps of such compounds, so either may be the nearer.", "The magnetic cell is twice as large as the crystal's primitive cell. That folds the bands, so the next band can be the same one, brought from another wavevector.", "The remaining notes are on the crystal's structure and ground state.", "The crystal's relaxation moved far from the starting structure.", "The crystal's strongest bonds, judged by their lengths, formed layers before its relaxation, and now form a three-dimensional network."], "on_the_method": {"known_error": "We have no test on magnets or on bands as narrow as its electrons' and holes', whose masses depend strongly on the functional, and whose real carriers often hop as small polarons."}}, "run_times": {"this_property": ["r²SCAN+rVV10 single point with band energies, 4 runs (24 atoms, 60 k-points, spin-polarised): from 2.2 min (bands at 320 k-points) to 2.9 min (bands at 140 k-points) on 16 vCPUs, summing to 9.7 min.", "BoltzTraP2, band interpolation and Boltzmann transport (24 atoms, 6 bands, 142 irreducible k-points): 3 s on 4 vCPUs (AMD EPYC).", "Together these used 2.6 vCPU-hours."]}}